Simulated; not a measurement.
{"formula": "CaIr2Al9", "space_group": "I4_1/amd", "property": "optical response and colour of a metal", "method": {"name": "r²SCAN", "program": "dft", "known_error": "In our tests on 21 metals, its reflectance near 633 nm missed the measured one by 4 percentage points in the median, but by 19 to 28 in copper, TiN and AuAl₂, and in an earlier test by 38 in VN."}, "notes": ["The spectrum is that of independent particles, without local fields or spin–orbit coupling. The free electrons' damping isn't calculated, but taken as 0.1 eV. The transitions between bands are smeared by 0.1 eV, and their lifetimes, which would smooth peaks and dips, are left out.", "A reflectance is a flat surface's at normal incidence, and the colour is that of its mirror reflection in daylight. They and ε are means over polarisations. The film is free-standing and has that mean ε, and the sunlight is AM1.5G. The sphere is far smaller than the wavelength, and a value for a range is a mean over photon energy.", "The lowest plasmon is taken as the first energy at which ε₁ rises through zero with an ε₂ under 2, or under 5 if that zero is sharp. The strongest peak of energy loss can lie far higher. Over 8 eV ε₁ often grazes zero, so the plasmon can be many eV wide, and another zero could have counted. Its energy hasn't been tested against measurement."], "values": {"unscreened_plasma_energy_of_free_electrons_eV": 2.64, "least_unscreened_plasma_energy_over_polarisations_eV": 2.15, "polarisation_of_plasmon_and_onset": "along c", "lowest_plasmon_eV": 17.28, "interband_onset_eV": null, "reflectance_percent": {"450 nm": 55, "550 nm": 58, "633 nm": 57, "650 nm": 57}, "permittivity_at_633_nm": {"ε1": 1.9, "ε2": 27}, "interband_ε2": {"0.5 eV": 66, "0.75 eV": 46, "1 eV": 32, "1.25 eV": 30, "1.5 eV": 32, "2 eV": 27, "3 eV": 18, "5 eV": 11}, "colour_CIELAB": {"L*": 81, "a*": -2, "b*": 2, "C*": 3}, "sunlight_absorbed_by_an_opaque_piece_percent": 40, "daylight_through_a_10_nm_film_percent": 17, "width_of_hyperbolic_range_eV": 0.0, "absorption_of_a_small_sphere_in_water_um2_per_um3": {"400 to 700 nm": 12, "700 to 1350 nm": 4.5}, "mean_interband_ε2_from_800_to_2500_nm": 39}, "structure": {"origin_choice": 2, "cell": {"a": 10.764, "c": 6.848}, "sites": [["Ca", "4a", 0, 0.75, 0.125], ["Ir", "8d", 0, 0, 0.5], ["Al", "4b", 0, 0.25, 0.375], ["Al", "32i", 0.1226, 0.0502, 0.1844]], "relaxed_in": "r²SCAN", "starting_structure": "a calculated one from the Alexandria database"}, "ground_state": {"method": "r²SCAN", "program": "dft", "energy_above_hull_meV_per_atom": 54, "magnetic_order": "none"}, "notes_on_the_results": {"notes": ["The free electrons' plasma energy is 2.64 eV (2.1 across c and 3.4 along c). The plasmon is given for light polarised along c, where the crystal conducts best. That polarisation's ε₁ first rises through zero at 1.64 eV, but with an ε₂ of 21 that is too damped to count as a plasmon. The lowest zero that is sharp, or has little loss, is the plasmon at 17.28 eV.", "For light polarised along c, the ε₂ of the transitions between bands is already over 1 at 0.3 eV, the lowest energy that is looked at, so no onset is given. A clear window, in which it stays under 1 just above the plasmon, is looked for only where the plasmon lies under 5 eV.", "At 633 nm, depending on the polarisation, it reflects 59% across c and 51% along c, a contrast of 8 points.", "The absorption of a small sphere of it in water has no strong, clear peak between 0.5 and 5 eV, but rises to 49 μm² per μm³ by 5 eV. The sphere's plasmon needs ε₁ near −3.5 and a small ε₂.", "From 0.52 eV to 1.63 eV, ε₁ is negative for one polarisation and positive for another, and that is the widest of several such stretches. But to count as hyperbolic it has to be larger in size than ε₂ in both, and no such range is 0.05 eV wide. Within that stretch it comes nearest at 0.72 eV, where ε is 16 + 46i across c and −52 + 54i along c."]}, "run_times": {"this_property": ["r²SCAN single point with independent-particle optics (24 atoms, 160 k-points, 80-point k-mesh for the optics, 220 bands, k·p interpolation between the k-points): 42 s on 16 vCPUs (AMD EPYC)."]}}